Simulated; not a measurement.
{"formula": "LiCoF4", "space_group": "P2_1/c", "property": "electric field gradients and quadrupole couplings", "method": {"name": "r²SCAN+U (U = 2.3 eV on Co)", "program": "dft", "known_error": "In our tests on 74 crystals, none a known magnet or with a U, 83 quadrupole couplings lay typically 10% from the measured ones, but small ones can be far off, and in four salts with nearly degenerate d orbitals Fe's Mössbauer splittings were mostly 1.6 to 3 times too large."}, "notes": ["The gradients are for atoms at rest. Vzz is the tensor's principal value of largest size. A coupling is the size of eQVzz/h, for the isotope's tabulated quadrupole moment Q (Stone, IAEA, INDC(NDS)-0833, 2021). A site's number counts its element's sites in the structure's order.", "The gradients are those of the magnetic state, whose order, uneven filling of the orbitals or slight distortion can give a site a gradient or an asymmetry that the structure's symmetry forbids. Where it makes a site's atoms differ, the largest is given. An NQR line leaves out the hyperfine field of that order, which would split it.", "The remaining notes are on the crystal's structure and ground state.", "In our tests on five chlorides and bromides, the gap in r²SCAN with a U was up to 1.5 eV too narrow. We have tested no fluoride, whose gap may be several eV too narrow.", "r²SCAN+U can choose the wrong magnetic order, or give one to a crystal that really has none."], "caution": "Some of these results are doubtful; see the notes after them.", "structure": {"cell": {"a": 5.431, "b": 4.653, "c": 5.567, "beta": 114.67}, "sites": [["Li", "2a", 0, 0, 0], ["Co", "2d", 0.5, 0, 0.5], ["F", "4e", 0.1739, 0.1853, 0.3678], ["F", "4e", 0.3541, 0.7078, 0.6607]], "relaxed_in": "r²SCAN+U (U = 2.3 eV on Co)", "starting_structure": "a measured one from the Crystallography Open Database"}, "values": {"sites": {"Li": {"Vzz_1e21_V_per_m2": 0.028, "asymmetry": 0.95, "isotope": "7Li", "quadrupole_coupling_size_MHz": 0.027, "highest_NQR_line_MHz": 0.015}, "Co": {"Vzz_1e21_V_per_m2": 14.9, "asymmetry": 0.06, "Vzz_axis": "towards a neighbouring F", "isotope": "59Co", "quadrupole_coupling_size_MHz": 151, "highest_NQR_line_MHz": 32.4}, "F1": {"Vzz_1e21_V_per_m2": 8.07, "asymmetry": 0.4}, "F2": {"Vzz_1e21_V_per_m2": 10.7, "asymmetry": 0.69}}}, "ground_state": {"method": "r²SCAN+U", "program": "dft", "energy_above_hull_meV_per_atom": 0, "magnetic_order": "antiferromagnetic"}, "notes_on_the_results": {"notes": ["Among the atoms of Co, Vzz lies along 2 different directions.", "By Löwdin's projections, Co's d orbitals hold 6.70 electrons, and dxy + dx²−y² − (dxz + dyz)/2 − dz² is +0.73, with z along the axis of Vzz. These counts move charge from anions to cations, so they compare only between sites with like neighbours, and to about 0.03 electron. A positive imbalance makes Vzz more positive, but uneven p orbitals, which aren't counted, often outweigh it.", "Where the asymmetry is near 1, Vzz's sign and axis say little.", "The remaining notes are on the crystal's structure and ground state.", "The electrons with a U may settle in several states, and this is the lowest that a search found in this cell."]}, "run_times": {"this_property": ["r²SCAN+U single point with electric field gradients (24 atoms, 150 k-points, spin-polarised): 34 s on 16 vCPUs (AMD EPYC).", "r²SCAN+U single point (24 atoms, 150 k-points, spin-polarised): 56 s on 16 vCPUs (AMD EPYC).", "Together these used 24 vCPU-minutes."]}}